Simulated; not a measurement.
{"formula": "Cs2Ga6Ge3Te14", "space_group": "P-3m1", "property": "refractive index and optical absorption", "method": {"name": "r²SCAN+rVV10 by independent particles, moved to HSE06's gap, without excitons, local fields, phonons or spin–orbit coupling", "program": "dft", "known_error": "In our tests on 54 crystals with direct gaps over 1.2 eV, it missed the refractive index measured below the gap by 3% on average, while Abbe numbers were about a quarter too high, and absorption near the edge was often only half the measured."}, "notes": ["If p, d or f levels of Te form a band edge, spin–orbit coupling mixes them, which can brighten a weak or forbidden transition, though not one that parity forbids, and can shrink the spread between polarisations.", "The remaining notes are on the crystal's structure and ground state.", "Without spin–orbit coupling, a narrow gap in r²SCAN+rVV10 of a compound of Sb, Te, Hg or Tl can be too wide as well as too narrow."], "caution": "Some of these results are doubtful; see the notes after them.", "structure": {"cell": {"a": 8.272, "c": 14.318}, "sites": [["Cs", "2d", "1/3", "2/3", 0.3641], ["Ga", "6i", 0.162, 0.838, 0.8055], ["Ge", "1a", 0, 0, 0], ["Ge", "2c", 0, 0, 0.4151], ["Te", "2d", "1/3", "2/3", 0.8788], ["Te", "6i", 0.1726, 0.8274, 0.1206], ["Te", "6i", 0.1756, 0.8244, 0.6241]], "relaxed_in": "r²SCAN+rVV10", "starting_structure": "a measured one from the Crystallography Open Database"}, "values": {"refractive_index_at_long_wavelengths": 2.89, "electronic_permittivity": 8.35, "refractive_index_at_589_nm": 3.4, "refractive_index_at_589_nm_by_polarisation": {"across c": 3.45, "along c": 3.29}, "birefringence_at_long_wavelengths": 0.121, "birefringence_at_589_nm": 0.16, "abbe_number": null, "onset_of_direct_absorption_at_1_per_μm_eV": 1.82, "onset_above_band_gap_eV": 0.83, "onset_of_direct_absorption_at_10_per_μm_eV": 2.44, "direct_absorption_at_589_nm_per_μm": 3.6, "efficiency_of_an_ideal_solar_cell_0.5_μm_thick_by_direct_absorption_percent": 13.5}, "ground_state": {"method": "r²SCAN+rVV10", "program": "dft", "energy_above_hull_meV_per_atom": 0, "magnetic_order": "none"}, "notes_on_the_results": {"notes": ["Every transition is moved up by 0.45 eV, which makes the least direct gap 1.24 eV, as in HSE06. The band gap in HSE06 is 0.99 eV, and without phonons nothing is absorbed between the two.", "The transition across r²SCAN+rVV10's least direct gap, at Γ, is forbidden or nearly so: its Kane energy 2|p|²/m is under 0.01 eV. The first transition at that point whose mean Kane energy is 1 eV or more lies 0.70 eV higher.", "Direct absorption that is under 1 per μm, but can still matter in a thick piece, begins at the least direct gap of 1.24 eV.", "Some polarisation reaches 1 per μm at 1.71 eV, and at 1.85 eV all of them do, a spread of 0.14 eV. By axis, it is first reached at 1.71 eV across c and 1.85 eV along c.", "Up to 8 eV, the mean ε₂, smoothed by 0.1 eV, has a peak of 14 at 4.1 eV.", "Light of 589 nm lies above the direct gap, so the index there is the real part of a complex one, which we haven't tested and which can change fast with the wavelength. The mean index rises by 0.3043 from 656 to 486 nm, for an Abbe number of 7.9, which doesn't count, since the crystal absorbs at or near those wavelengths.", "Sunlight (AM1.5G) offers 48.9 mA/cm² above the band gap of 0.99 eV, of which a film 500 nm thick on a mirror, with no reflection at its front, absorbs 21.7 by direct transitions. With only the radiative loss of a perfect absorber with that gap, a film's efficiency would be 13.5%.", "Spin–orbit coupling, which is left out, narrows the least direct gap by 0.06 eV, and may move the onsets by as much.", "The onsets share the error of HSE06's gap. In our tests on 27 semiconductors to which it gave under 1 eV, HSE06 missed the measured gap by 0.2 eV on average."]}, "run_times": {"this_property": ["HSE06 single point with band energies (25 atoms, 18 k-points, bands at 2 k-points): 39 s on 32 vCPUs (AMD EPYC).", "r²SCAN+rVV10 single point with independent-particle optics (25 atoms, 75 k-points, 326 bands, k·p interpolation between the k-points): 2.6 min on 16 vCPUs (AMD EPYC).", "r²SCAN+rVV10 single point with independent-particle optics (25 atoms, 75 k-points, 1 k-point for the optics, 41 empty bands): 43 s on 16 vCPUs (Intel Xeon).", "Together these used 74 vCPU-minutes."]}}